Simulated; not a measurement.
{"material": "K₀.₅Ag₀.₅Ta₀.₂₅Nb₀.₇₅O₃/K₀.₅Ag₀.₅TaO₃ on KTaO₃(001)", "family": "junctions of perovskite oxides", "design": {"substrate": "KTaO3", "face": "001", "first": "K0.5Ag0.5Ta0.25Nb0.75O3", "second": "K0.5Ag0.5TaO3"}, "junction": "K₀.₅Ag₀.₅Ta₀.₂₅Nb₀.₇₅O₃/K₀.₅Ag₀.₅TaO₃ on KTaO₃(001)", "structure": "perovskite", "substrate": "KTaO₃", "face": "(001)", "method": {"program": "dft", "version": "0.2.0 for most permittivities and relaxations of superlattices", "settings": "PAW at 520 eV. Each layer is relaxed in r²SCAN as a strained bulk crystal. Its band edges are those of a dielectric-dependent hybrid, which is PBE0 with its share of exact exchange set once to the inverse of the layer's electronic permittivity in r²SCAN. r²SCAN adds the shifts from a finer k-mesh and from spin–orbit coupling. The potentials at the atoms of an r²SCAN superlattice line up the two layers, whose middles are held while the interfaces relax, and the barriers are the mean of its two interfaces'."}, "check_against_measurements": {"summary": "The barrier for holes was compared with five measured junctions (Schafranek et al., 2011; Treske et al., 2015; Baniecki et al., 2017; Kim et al., 2019; Hoffmann et al., 2026), which are too few for a verdict. Two of the five are photoemission values that their authors think 0.3 and 0.4 eV too small, and two more junctions were left out since laboratories disagree. Its mean error was 0.58 eV in a value, more than the measured values' mean size of 0.34 eV, and 0.43 eV in a change between two junctions, which beats predicting no change (0.73 eV) only through one of the five. Two barriers calculated as 1.1 eV were measured as 0.16 and 0.30 eV, and one calculated as −0.54 eV as 0.15 eV. HSE06, which hadn't been chosen beforehand, did better on the same five, with 0.37 eV in a value and 0.16 eV in a change. The barrier for electrons did worse than predicting no change, with a mean error of 1.2 eV on six junctions, whose values were derived from valence offsets and gaps, or from tunnelling fits that their authors call underestimates (Kim et al., 2017 and 2019; Cho et al., 2021). Alloys and the gaps are unchecked.", "properties": {"barrier for holes": {"bar": "missed, with too few cases, an error in a change of 0.43 eV, against a bar of 0.35 and 0.73 for predicting no change, and an error in a value of 0.58 eV, against a bar of 0.17", "least_change_taken_as_resolved": "0.75 eV"}}, "failed": {"barrier for electrons": "an error in a change of 0.83 eV, against a bar of 0.13 and 0.27 for predicting no change"}}, "warnings": "An alloy is one small ordered cell, the interfaces are undoped, and the atoms don't vibrate. Whether a layer could be grown, or would relax its strain, separate or take another structure, is untested. Each bulk layer keeps a centre of inversion, so a ferroelectric is calculated unpolarised. The superlattice's free planes can polarise. In five junctions with a titanate, barring their moves in the plane changed the r²SCAN line-up by up to 0.05 eV. Relaxed in the DFT code's r²SCAN, eleven alloys' lattice constants lay from 0.1% below to 0.8% above the interpolated ones, so an alloy's strains can be out by that much. Two B cations in equal amounts are in rock-salt order, whose gap may be far from a random alloy's. The layers share an AO plane at one interface and a BO₂ plane at the other, and the barriers are the mean of the two. Those planes leave no charge even where the cations' valences differ, so any electron gas is left out.", "definitions": "The barrier for electrons is the second layer's conduction edge less the first's, and that for holes is the first's valence edge less the second's. Of the four methods, the last is the result, and the only one that the check against measurements speaks of. The substrate only sets the lattice in the plane. Strain is positive under tension, against a lattice that in an alloy is interpolated linearly between calculated ones.", "barriers_from_the_first_layer_into_the_second_eV": {"r²SCAN": {"electrons": 0.667, "holes": 0.022}, "HSE06": {"electrons": 0.738, "holes": 0.022}, "dielectric-dependent hybrid": {"electrons": 0.776, "holes": 0.14}, "that hybrid with spin–orbit coupling": {"electrons": 0.639, "holes": 0.143}}, "calculated_alignment": "straddling (type I)", "layers": [{"material": "K₀.₅Ag₀.₅Ta₀.₂₅Nb₀.₇₅O₃", "is_an_ordered_model_of_an_alloy": true, "strains_along_the_cell_vectors_in_the_plane_percent": [0.73, 0.73], "principal_strains_in_the_plane_percent": [0.73, 0.73], "strain_along_the_growth_percent": 0.26, "mean_bonds_A": {"Ta–O": 1.991, "Nb–O": 1.992}, "mean_B_O_B_angles_degrees": {"in the plane": 179.9, "across the plane": 179.9}, "electronic_permittivity_r2scan": 5.99, "share_of_exact_exchange": 0.167, "orbitals_of_the_edges_r2scan": {"valence": {"O 2p": 0.838, "Ag 4d": 0.161}, "conduction": {"Nb 4d": 0.988, "Ag 4d": 0.012}}, "gap_eV": {"r²SCAN": 1.867, "HSE06": 2.763, "dielectric-dependent hybrid": 2.816, "that hybrid with spin–orbit coupling": 2.794}, "structure_before_relaxing_A": {"symbols": ["O", "O", "O", "O", "O", "O", "O", "O", "O", "O", "O", "O", "Ta", "Nb", "Nb", "Nb", "K", "Ag", "K", "Ag"], "cell": [[5.643, 0.0, 0.0], [0.0, 5.643, 0.0], [0.0, 0.0, 7.887415]], "positions": [[1.269675, 1.551825, -0.197196], [4.091175, 1.269675, 0.197196], [1.551825, 4.373325, -0.197196], [4.373325, 4.091175, 0.197196], [0.282135, 0.0, 1.971854], [2.539365, 2.8215, 1.971854], [1.269675, 1.551825, 4.140903], [4.091175, 1.269675, 3.746511], [1.551825, 4.373325, 4.140903], [4.373325, 4.091175, 3.746511], [-0.282135, 0.0, 5.915561], [3.103635, 2.8215, 5.915561], [0.0, 0.0, 0.0], [2.8215, 2.8215, 0.0], [0.0, 0.0, 3.943707], [2.8215, 2.8215, 3.943707], [2.8215, 0.0, 1.971854], [0.0, 2.8215, 1.971854], [2.8215, 0.0, 5.915561], [0.0, 2.8215, 5.915561]]}, "structure_after_relaxing_A": {"symbols": ["O", "O", "O", "O", "O", "O", "O", "O", "O", "O", "O", "O", "Ta", "Nb", "Nb", "Nb", "K", "Ag", "K", "Ag"], "cell": [[5.643, 0.0, 0.0], [0.0, 5.643, 0.0], [-0.000152, 0.000131, 7.942788]], "positions": [[1.409448, 1.40968, 7.940294], [4.233469, 1.409603, 0.00022], [1.409378, 4.233528, 7.942568], [4.2334, 4.233452, 0.002494], [0.001575, 0.001954, 1.984919], [2.819185, 2.820239, 1.985465], [1.410181, 1.411283, 3.973866], [4.232677, 1.411307, 3.971175], [1.41017, 4.231825, 3.971613], [4.232666, 4.231848, 3.968922], [5.641272, -0.001823, 5.957869], [2.823663, 2.822892, 5.957323], [-0.0, -0.0, -0.0], [2.8215, 2.8215, -0.0], [-7.6e-05, 6.6e-05, 3.971394], [2.821424, 2.821566, 3.971394], [2.821396, -4.6e-05, 1.988337], [-3.8e-05, 2.821462, 1.990489], [2.821451, 0.000177, 5.95445], [-0.000114, 2.821669, 5.952299]]}}, {"material": "K₀.₅Ag₀.₅TaO₃", "is_an_ordered_model_of_an_alloy": true, "strains_along_the_cell_vectors_in_the_plane_percent": [0.8, 0.8], "principal_strains_in_the_plane_percent": [0.8, 0.8], "strain_along_the_growth_percent": 0.22, "mean_bonds_A": {"Ta–O": 1.991}, "mean_B_O_B_angles_degrees": {"in the plane": 179.9, "across the plane": 179.9}, "electronic_permittivity_r2scan": 5.32, "share_of_exact_exchange": 0.188, "orbitals_of_the_edges_r2scan": {"valence": {"O 2p": 0.832, "Ag 4d": 0.167}, "conduction": {"Ta 5d": 0.98, "Ag 4d": 0.019}}, "gap_eV": {"r²SCAN": 2.556, "HSE06": 3.523, "dielectric-dependent hybrid": 3.732, "that hybrid with spin–orbit coupling": 3.576}, "structure_before_relaxing_A": {"symbols": ["O", "O", "O", "O", "O", "O", "O", "O", "O", "O", "O", "O", "Ta", "Ta", "Ta", "Ta", "K", "Ag", "K", "Ag"], "cell": [[5.643, 0.0, 0.0], [0.0, 5.643, 0.0], [0.0, 0.0, 7.879059]], "positions": [[1.269675, 1.551825, -0.196971], [4.091175, 1.269675, 0.196971], [1.551825, 4.373325, -0.196971], [4.373325, 4.091175, 0.196971], [0.282158, 0.0, 1.969765], [2.539342, 2.8215, 1.969765], [1.269675, 1.551825, 4.1365], [4.091175, 1.269675, 3.742559], [1.551825, 4.373325, 4.1365], [4.373325, 4.091175, 3.742559], [-0.282158, 0.0, 5.909294], [3.103658, 2.8215, 5.909294], [0.0, 0.0, 0.0], [2.8215, 2.8215, 0.0], [0.0, 0.0, 3.939529], [2.8215, 2.8215, 3.939529], [2.8215, 0.0, 1.969765], [0.0, 2.8215, 1.969765], [2.8215, 0.0, 5.909294], [0.0, 2.8215, 5.909294]]}, "structure_after_relaxing_A": {"symbols": ["O", "O", "O", "O", "O", "O", "O", "O", "O", "O", "O", "O", "Ta", "Ta", "Ta", "Ta", "K", "Ag", "K", "Ag"], "cell": [[5.643, 0.0, 0.0], [0.0, 5.643, 0.0], [0.0, 0.0, 7.934415]], "positions": [[1.412624, 1.408872, 7.932573], [4.232985, 1.411479, 0.001089], [1.410015, 4.231521, 7.933325], [4.230376, 4.234128, 0.001841], [0.00142, 0.000384, 1.983604], [2.819032, 2.821219, 1.983604], [1.412624, 1.408872, 3.969049], [4.232985, 1.411479, 3.966118], [1.410015, 4.231521, 3.968297], [4.230376, 4.234128, 3.965366], [5.64158, -0.000384, 5.950811], [2.823968, 2.821781, 5.950811], [-0.0, -0.0, -0.0], [2.8215, 2.8215, -0.0], [-0.0, -0.0, 3.967207], [2.8215, 2.8215, 3.967207], [2.821121, 0.000383, 1.983604], [-0.000274, 2.82103, 1.983604], [2.821879, -0.000383, 5.950811], [0.000274, 2.82197, 5.950811]]}}], "superlattice": {"thicknesses_A": {"K₀.₅Ag₀.₅Ta₀.₂₅Nb₀.₇₅O₃": 21.8, "K₀.₅Ag₀.₅TaO₃": 25.8}, "atoms_held": [1, 3, 6, 8, 11, 14, 17, 20, 23, 26, 29, 31, 34, 36, 39, 42, 45, 48, 51, 53, 56, 59, 63, 66, 70, 73, 76, 79, 82, 85, 89, 92, 95, 98, 102, 105, 108, 111, 115, 118], "structure_before_relaxing_A": {"symbols": ["O", "O", "O", "O", "O", "O", "O", "O", "O", "O", "O", "O", "O", "O", "O", "O", "O", "O", "O", "O", "O", "O", "O", "O", "O", "O", "O", "O", "O", "O", "O", "O", "O", "Ta", "Ta", "Ta", "Nb", "Nb", "Nb", "Nb", "Nb", "Nb", "Nb", "Nb", "K", "K", "K", "Ag", "Ag", "Ag", "K", "K", "Ag", "Ag", "Ag", "O", "O", "O", "O", "O", "O", "O", "O", "O", "O", "O", "O", "O", "O", "O", "O", "O", "O", "O", "O", "O", "O", "O", "O", "O", "O", "O", "O", "O", "O", "O", "O", "O", "O", "O", "O", "O", "O", "O", "Ta", "Ta", "Ta", "Ta", "Ta", "Ta", "Ta", "Ta", "Ta", "Ta", "Ta", "Ta", "Ta", "K", "K", "K", "Ag", "Ag", "Ag", "K", "K", "K", "K", "Ag", "Ag", "Ag"], "cell": [[5.643, 0.0, 0.0], [0.0, 5.643, 0.0], [-0.000418, 0.00036, 47.629516]], "positions": [[1.409182, 1.409909, 47.627022], [1.409448, 1.40968, 7.940294], [1.409296, 1.409811, 15.883082], [4.233317, 1.409734, 7.943008], [4.233165, 1.409865, 15.885796], [1.409112, 4.233757, 47.629296], [1.409378, 4.233528, 7.942568], [1.409226, 4.233659, 15.885356], [4.233248, 4.233583, 7.945282], [4.233096, 4.233714, 15.88807], [0.001575, 0.001954, 1.984919], [0.001423, 0.002085, 9.927707], [0.001271, 0.002216, 17.870495], [2.819185, 2.820239, 1.985465], [2.819033, 2.82037, 9.928253], [2.818881, 2.820501, 17.871041], [1.410181, 1.411283, 3.973866], [1.410029, 1.411414, 11.916654], [1.409877, 1.411545, 19.859442], [4.232677, 1.411307, 3.971175], [4.232525, 1.411438, 11.913963], [4.232373, 1.411569, 19.856751], [1.41017, 4.231825, 3.971613], [1.410018, 4.231956, 11.914401], [1.409866, 4.232087, 19.857189], [4.232666, 4.231848, 3.968922], [4.232514, 4.231979, 11.91171], [4.232362, 4.23211, 19.854498], [5.641272, 5.641177, 5.957869], [5.64112, 5.641308, 13.900657], [2.823663, 2.822892, 5.957323], [2.823511, 2.823023, 13.900111], [2.823359, 2.823154, 21.842899], [0.0, -0.0, 0.0], [5.642848, 0.000131, 7.942788], [5.642696, 0.000262, 15.885576], [2.821348, 2.821631, 7.942788], [2.821196, 2.821762, 15.885576], [5.642924, 6.6e-05, 3.971394], [5.642772, 0.000197, 11.914182], [5.64262, 0.000328, 19.85697], [2.821424, 2.821566, 3.971394], [2.821272, 2.821697, 11.914182], [2.82112, 2.821828, 19.85697], [2.821396, 5.642954, 1.988337], [2.821244, 8.5e-05, 9.931125], [2.821092, 0.000216, 17.873913], [5.642962, 2.821462, 1.990489], [5.64281, 2.821593, 9.933277], [5.642658, 2.821724, 17.876065], [2.821451, 0.000177, 5.95445], [2.821299, 0.000308, 13.897238], [5.642886, 2.821669, 5.952299], [5.642734, 2.8218, 13.895087], [5.642582, 2.821931, 21.837875], [1.412206, 1.409232, 23.824429], [1.412206, 1.409232, 31.758844], [1.412206, 1.409232, 39.693259], [4.232567, 1.411839, 23.82736], [4.232567, 1.411839, 31.761775], [4.232567, 1.411839, 39.69619], [4.232985, 1.411479, 0.001089], [1.409597, 4.231881, 23.825181], [1.409597, 4.231881, 31.759596], [1.409597, 4.231881, 39.694011], [4.229958, 4.234488, 23.828112], [4.229958, 4.234488, 31.762527], [4.229958, 4.234488, 39.696942], [4.230376, 4.234128, 0.001841], [0.001002, 0.000744, 25.809875], [0.001002, 0.000744, 33.74429], [0.001002, 0.000744, 41.678705], [2.818614, 2.821579, 25.809875], [2.818614, 2.821579, 33.74429], [2.818614, 2.821579, 41.678705], [1.412206, 1.409232, 27.79532], [1.412206, 1.409232, 35.729735], [1.412206, 1.409232, 43.66415], [4.232567, 1.411839, 27.792389], [4.232567, 1.411839, 35.726804], [4.232567, 1.411839, 43.661219], [1.409597, 4.231881, 27.794568], [1.409597, 4.231881, 35.728983], [1.409597, 4.231881, 43.663398], [4.229958, 4.234488, 27.791637], [4.229958, 4.234488, 35.726052], [4.229958, 4.234488, 43.660467], [5.641162, 5.642976, 21.842667], [5.641162, 5.642976, 29.777082], [5.641162, 5.642976, 37.711497], [5.641162, 5.642976, 45.645912], [2.82355, 2.822141, 29.777082], [2.82355, 2.822141, 37.711497], [2.82355, 2.822141, 45.645912], [5.642582, 0.00036, 23.826271], [5.642582, 0.00036, 31.760686], [5.642582, 0.00036, 39.695101], [2.821082, 2.82186, 23.826271], [2.821082, 2.82186, 31.760686], [2.821082, 2.82186, 39.695101], [2.8215, 2.8215, 0.0], [5.642582, 0.00036, 27.793478], [5.642582, 0.00036, 35.727893], [5.642582, 0.00036, 43.662308], [2.821082, 2.82186, 27.793478], [2.821082, 2.82186, 35.727893], [2.821082, 2.82186, 43.662308], [2.820703, 0.000743, 25.809875], [2.820703, 0.000743, 33.74429], [2.820703, 0.000743, 41.678705], [5.642308, 2.82139, 25.809875], [5.642308, 2.82139, 33.74429], [5.642308, 2.82139, 41.678705], [2.821461, 5.642977, 21.842667], [2.821461, 5.642977, 29.777082], [2.821461, 5.642977, 37.711497], [2.821461, 5.642977, 45.645912], [-0.000144, 2.82233, 29.777082], [-0.000144, 2.82233, 37.711497], [-0.000144, 2.82233, 45.645912]]}, "structure_after_relaxing_A": {"symbols": ["O", "O", "O", "O", "O", "O", "O", "O", "O", "O", "O", "O", "O", "O", "O", "O", "O", "O", "O", "O", "O", "O", "O", "O", "O", "O", "O", "O", "O", "O", "O", "O", "O", "Ta", "Ta", "Ta", "Nb", "Nb", "Nb", "Nb", "Nb", "Nb", "Nb", "Nb", "K", "K", "K", "Ag", "Ag", "Ag", "K", "K", "Ag", "Ag", "Ag", "O", "O", "O", "O", "O", "O", "O", "O", "O", "O", "O", "O", "O", "O", "O", "O", "O", "O", "O", "O", "O", "O", "O", "O", "O", "O", "O", "O", "O", "O", "O", "O", "O", "O", "O", "O", "O", "O", "O", "Ta", "Ta", "Ta", "Ta", "Ta", "Ta", "Ta", "Ta", "Ta", "Ta", "Ta", "Ta", "Ta", "K", "K", "K", "Ag", "Ag", "Ag", "K", "K", "K", "K", "Ag", "Ag", "Ag"], "cell": [[5.643, 0.0, 0.0], [0.0, 5.643, 0.0], [-0.000418, 0.00036, 47.629516]], "positions": [[1.411274, 1.41075, 47.628319], [1.409448, 1.40968, 7.940294], [1.409412, 1.409748, 15.883382], [4.233317, 1.409734, 7.943008], [4.233149, 1.409788, 15.885854], [1.410623, 4.233177, 47.629774], [1.409378, 4.233528, 7.942568], [1.409374, 4.233512, 15.88538], [4.233248, 4.233583, 7.945282], [4.233088, 4.233565, 15.887846], [0.001468, 0.001454, 1.984053], [0.001423, 0.002085, 9.927707], [0.001186, 0.001682, 17.870052], [2.819521, 2.820721, 1.982239], [2.819033, 2.82037, 9.928253], [2.819234, 2.820658, 17.872163], [1.410185, 1.411286, 3.973803], [1.410029, 1.411414, 11.916654], [1.409859, 1.411401, 19.858335], [4.23269, 1.411356, 3.971472], [4.232525, 1.411438, 11.913963], [4.232473, 1.411373, 19.856071], [1.410169, 4.231782, 3.972073], [1.410018, 4.231956, 11.914401], [1.409816, 4.231676, 19.857122], [4.232657, 4.23177, 3.969722], [4.232514, 4.231979, 11.91171], [4.232534, 4.231698, 19.854812], [5.641335, 5.641401, 5.958001], [5.64112, 5.641308, 13.900657], [2.8234, 2.822741, 5.956204], [2.823511, 2.823023, 13.900111], [2.823123, 2.82225, 21.845392], [0.001006, 0.000319, -3e-05], [5.642848, 0.000131, 7.942788], [5.642753, 0.000132, 15.88549], [2.821348, 2.821631, 7.942788], [2.821265, 2.821654, 15.885963], [5.642907, 2.7e-05, 3.971247], [5.642772, 0.000197, 11.914182], [5.642695, 0.000102, 19.856455], [2.821402, 2.821554, 3.969543], [2.821272, 2.821697, 11.914182], [2.82116, 2.821421, 19.858298], [2.821606, 5.643089, 1.992294], [2.821244, 8.5e-05, 9.931125], [2.821194, 5.6e-05, 17.874047], [5.643256, 2.821347, 1.9946], [5.64281, 2.821593, 9.933277], [5.642744, 2.821563, 17.875982], [2.821416, 0.000115, 5.954268], [2.821299, 0.000308, 13.897238], [5.642841, 2.821644, 5.952236], [5.642734, 2.8218, 13.895087], [5.642711, 2.821306, 21.833613], [1.412118, 1.409071, 23.824438], [1.412206, 1.409232, 31.758844], [1.412189, 1.409517, 39.693537], [4.232284, 1.411048, 23.826835], [4.232567, 1.411839, 31.761775], [4.232455, 1.41144, 39.696061], [4.232204, 1.41116, 0.001508], [1.410116, 4.232093, 23.825248], [1.409597, 4.231881, 31.759596], [1.410248, 4.232257, 39.694019], [4.230343, 4.234057, 23.827586], [4.229958, 4.234488, 31.762527], [4.230531, 4.234194, 39.696537], [4.230813, 4.234085, 0.002372], [0.001282, 0.000807, 25.810941], [0.001002, 0.000744, 33.74429], [0.001398, 0.000905, 41.678562], [2.819207, 2.821296, 25.811358], [2.818614, 2.821579, 33.74429], [2.819281, 2.821487, 41.678288], [1.412031, 1.409454, 27.795392], [1.412206, 1.409232, 35.729735], [1.412147, 1.409595, 43.663667], [4.232309, 1.411387, 27.79293], [4.232567, 1.411839, 35.726804], [4.232368, 1.411587, 43.661286], [1.410094, 4.232205, 27.794887], [1.409597, 4.231881, 35.728983], [1.410179, 4.232315, 43.663125], [4.230373, 4.234142, 27.792429], [4.229958, 4.234488, 35.726052], [4.230415, 4.23424, 43.660701], [5.641184, 5.642181, 21.843722], [5.640952, 5.642789, 29.77748], [5.641162, 5.642976, 37.711497], [5.641223, 5.642853, 45.645458], [2.823311, 2.822284, 29.777578], [2.82355, 2.822141, 37.711497], [2.823302, 2.822557, 45.645183], [5.642737, -2e-06, 23.827313], [5.642582, 0.00036, 31.760686], [5.642857, 0.000369, 39.695053], [2.8212, 2.821613, 23.827957], [2.821082, 2.82186, 31.760686], [2.821362, 2.821841, 39.694923], [2.822589, 2.821693, -0.000957], [5.642697, 0.000299, 27.794134], [5.642582, 0.00036, 35.727893], [5.642768, 0.000433, 43.66218], [2.821213, 2.821796, 27.794351], [2.821082, 2.82186, 35.727893], [2.82126, 2.821949, 43.661593], [2.821192, 0.000266, 25.809854], [2.820703, 0.000743, 33.74429], [2.821294, 0.000446, 41.678554], [5.642558, 2.82151, 25.80991], [5.642308, 2.82139, 33.74429], [5.642667, 2.821686, 41.678518], [2.821233, 5.642819, 21.836979], [2.821182, 5.643261, 29.777377], [2.821461, 5.642977, 37.711497], [2.821384, 5.643444, 45.646213], [-0.000204, 2.82204, 29.777365], [-0.000144, 2.82233, 37.711497], [0.000131, 2.822002, 45.646514]]}}, "run_times": ["r²SCAN relaxation of a strained layer in the DFT code, 4 runs (20 atoms): 26 to 135 s each on 16 vCPUs (AMD EPYC, Intel Xeon).", "r²SCAN bands and permittivity of a strained layer in the DFT code, 2 runs (20 atoms): 64 to 259 s each on 16 vCPUs (AMD EPYC, Intel Xeon).", "r²SCAN, HSE06, dielectric-dependent hybrid and spin–orbit levels of a strained layer in the DFT code, 2 runs (20 atoms): 138 to 208 s each on 16 vCPUs (AMD EPYC, Intel Xeon).", "r²SCAN relaxation of the superlattice (120 atoms): 204 s on 16 vCPUs (Intel Xeon)."]}